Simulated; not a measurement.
{"formula": "C12H18ClNO2", "space_group": "P2_1", "property": "refractive index and optical absorption", "method": {"name": "r²SCAN+rVV10 by independent particles, moved to HSE06's gap, without excitons, local fields, phonons or spin–orbit coupling", "program": "dft", "known_error": "In our tests on three crystals of molecules or rare-gas atoms the refractive index was 6 to 9% too high, partly because their relaxed cells are denser than the measured ones."}, "notes": ["Local fields, which are strong in a molecule or a molecular ion, would lower the index most along its bonds, and can halve the birefringence, though they hardly changed a carbonate's.", "The onsets rest on HSE06's gap, which is too narrow in such crystals, and leave out excitons, which lower a real edge and so take back much of that error, or reverse it. In our two tests, that gap lay 0.3 and 0.4 eV above the measured edge of absorption.", "Coordinates of k are in the reciprocal axes of the conventional cell.", "The remaining notes are on the crystal's structure and ground state.", "In a crystal of molecules, the gap in r²SCAN+rVV10 was typically 35 to 45% narrower than by G₀W₀ in our tests."], "caution": "The crystal's structure or ground state is in some doubt; see the notes after the results.", "structure": {"cell": {"a": 9.416, "b": 5.472, "c": 12.491, "beta": 104.82}, "sites": [["C", "2a", 0.0222, 0, 0.2498], ["C", "2a", 0.0425, 0.3311, 0.3933], ["C", "2a", 0.1118, 0.0999, 0.3605], ["C", "2a", 0.2538, 0.0322, 0.8606], ["C", "2a", 0.2252, 0.1287, 0.956], ["C", "2a", 0.3437, 0.1572, 0.8064], ["C", "2a", 0.2746, 0.1354, 0.3607], ["C", "2a", 0.2878, 0.3512, -0.0018], ["C", "2a", 0.2587, 0.4644, 0.0995], ["C", "2a", 0.2969, 0.3448, 0.2876], ["C", "2a", 0.4054, 0.3793, 0.8479], ["C", "2a", 0.3783, 0.4746, 0.9438], ["H", "2a", 0.0702, 0.7923, 0.604], ["H", "2a", 0.0098, 0.1356, 0.1839], ["H", "2a", 0.0874, 0.4497, 0.7436], ["H", "2a", 0.0386, 0.477, 0.3327], ["H", "2a", 0.0738, 0.8382, 0.225], ["H", "2a", 0.1019, 0.4017, 0.4742], ["H", "2a", 0.1147, 0.9586, 0.4234], ["H", "2a", 0.2072, 0.8582, 0.8283], ["H", "2a", 0.1562, 0.0299, -0.0011], ["H", "2a", 0.1488, 0.5462, 0.0827], ["H", "2a", 0.3659, 0.0781, 0.7327], ["H", "2a", 0.3157, 0.9666, 0.3331], ["H", "2a", 0.3383, 0.3505, 0.5064], ["H", "2a", 0.3523, 0.0408, 0.526], ["H", "2a", 0.3395, 0.6046, 0.134], ["H", "2a", 0.4747, 0.4789, 0.8058], ["H", "2a", 0.4285, 0.6456, 0.9772], ["H", "2a", 0.4742, 0.1928, 0.4723], ["O", "2a", 0.2632, 0.275, 0.1819], ["O", "2a", 0.3347, 0.5485, 0.3208], ["N", "2a", 0.3643, 0.1853, 0.4748], ["Cl", "2a", 0.3443, 0.6873, 0.5956]], "relaxed_in": "r²SCAN+rVV10", "starting_structure": "a measured one from the Crystallography Open Database"}, "values": {"refractive_index_at_long_wavelengths": 1.66, "electronic_permittivity": 2.74, "refractive_index_at_589_nm": 1.68, "refractive_index_at_589_nm_by_polarisation": {"at 35° from a": 1.6, "along b": 1.71, "at 20° from c": 1.74}, "birefringence_at_long_wavelengths": 0.131, "birefringence_at_589_nm": 0.145, "abbe_number": 35, "onset_of_direct_absorption_at_1_per_μm_eV": 5.35, "onset_above_band_gap_eV": 0.17, "onset_of_direct_absorption_at_10_per_μm_eV": 5.51, "direct_absorption_at_589_nm_per_μm": 0, "efficiency_of_an_ideal_solar_cell_0.5_μm_thick_by_direct_absorption_percent": 0.0}, "ground_state": {"method": "r²SCAN+rVV10", "program": "dft", "energy_above_hull_meV_per_atom": 136, "magnetic_order": "none"}, "notes_on_the_results": {"notes": ["Every transition is moved up by 0.79 eV, which makes the least direct gap 5.35 eV, as in HSE06. The band gap in HSE06 is 5.18 eV, and without phonons nothing is absorbed between the two.", "The transition across r²SCAN+rVV10's least direct gap, at the zone-boundary point k = (0, 0, 0.5), is allowed: its Kane energy 2|p|²/m is 1.10 eV, as a mean over polarisations.", "Some polarisation reaches 1 per μm at 5.35 eV, and at 5.50 eV all of them do, a spread of 0.15 eV. The first polarisation lies along b and the last at 28° from c, 90° apart.", "Up to 12 eV, the mean ε₂, smoothed by 0.1 eV, has peaks of 4.1 at 5.9 eV, 1.1 at 7.5 eV and 1.2 at 8.2 eV.", "The remaining notes are on the crystal's structure and ground state.", "The crystal's relaxation moved far from the starting structure.", "Its volume ends 9% smaller than in the measured structure from which it began. The calculation leaves out thermal and zero-point expansion."]}, "run_times": {"this_property": ["HSE06 single point with band energies (68 atoms, 12 k-points, bands at 8 k-points): 33 s on 16 vCPUs (AMD EPYC).", "r²SCAN+rVV10 single point with independent-particle optics (68 atoms, 30 k-points, 246 bands, k·p interpolation between the k-points): 31 s on 16 vCPUs (AMD EPYC).", "r²SCAN+rVV10 single point with independent-particle optics (68 atoms, 30 k-points, 1 k-point for the optics, 107 empty bands): 52 s on 16 vCPUs (Intel Xeon).", "Together these used 31 vCPU-minutes."]}}